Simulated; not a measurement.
{"material": "A free film of antipolar orthorhombic (Pbca) Hf0.5Zr0.5O2 with (010) faces, 6 layers of cations thick, at its crystal's own lattice, with 2 × (H2O taken up) on each face of the cell", "series": ["A free film of antipolar orthorhombic (Pbca) Hf0.5Zr0.5O2 with (010) faces, 6 layers of cations thick, at its crystal's own lattice, with both faces ended alike. What changes is the ending.", "A free film of a compound in the phase antipolar orthorhombic (Pbca) with (010) faces, 6 layers of cations thick, at its crystal's own lattice, with 2 × (H2O taken up) on each face of the cell. What changes is the compound.", "A free film of antipolar orthorhombic (Pbca) Hf0.5Zr0.5O2 with (010) faces, 6 layers of cations thick, at its crystal's own lattice, with n × (H2O taken up) on each face of the cell. What changes is the number n."], "method": "Plane-wave PAW DFT in VASP 6.6.1, with static nuclei and a 600 eV cutoff, on a neutral periodic film of Zr12Hf12O52H8 with 14 Å of vacuum and a dipole correction. It was cut from the crystal's r²SCAN+rVV10 structure (indexed on a cell of 10.023, 5.238 and 5.063 Å at 90.0°, 90.0° and 90.0°), with a face of 5.063 × 10.023 Å at 90.0°. Hf and Zr fill alternate planes, which cross the film. Energies are on a 2×1 k-mesh that is shifted off Γ. Levels are on a 2×2 one with Γ, which can miss a band's edge, and so are HSE06's energies, as differences from r²SCAN+rVV10's. One-shot HSE06 is HSE06's energy and levels on r²SCAN+rVV10's orbitals, without self-consistency. There is no vibrational energy, substrate or electrode. The learned potential PET-MAD, with an electrostatic term of ours, relaxed 3331 arrangements of a face on 5 cuts of the crystal, with the inside held, and then 128 whole films. It also relaxed 6 starts made from the forms that like films take at another thickness or strain, in a smaller cell or in a like compound, or from its own with Hf and Zr exchanged. With steps from PET-MAD, r²SCAN+rVV10 relaxed 3 structures, and this is the lowest that keeps the phase. The others ended +0.00 and +0.02 eV from it. No larger cell was searched, and no other phase unless this film or a like one fell into it. Every atom was free, with no symmetry. The other functionals' values are single points on that structure and on its crystal's. By our own marks, a film keeps its phase if at most a twentieth of its middle layers' bonds break, as few are new, and as vectors they lie within 0.35 Å of the crystal's on average. A bond that moves by over 1.2 Å counts as broken.", "known_errors": ["r²SCAN+rVV10's adsorption energies of water, with no vibrations, against 10 heats measured on oxides' powders: 39% off on average (our mark is 25%), and 10 are too large in size; the changes between them are 59% off (mark 50%), and 26 of 33 go the right way. This missed our marks.", "r²SCAN+rVV10's adsorption energies of water and ammonia, with no vibrations, against 6 from thermal desorption off single faces of TiO2 and MgO: 24% off on average (our mark is 25%), and 5 are too large in size; the changes between them are 40% off (mark 50%), and 6 of 6 go the right way. This met our marks.", "r²SCAN+rVV10's surface energies with water, against 7 measured on powders: 62% off on average (our mark is 25%), and 0 are too large in size; the changes between them are 92% off (mark 50%), and 13 of 17 go the right way. This missed our marks.", "The crystals' ionisation energies in HSE06, one-shot or self-consistent, against 9 from photoemission on oxides and GaN: 7% off on average (our mark is 10%), and 3 are too large in size; the changes between them are 71% off (mark 50%), and 24 of 27 go the right way. This missed our marks.", "A search with twice the effort, from another seed, found a lower form, by over 0.02 J/m², in 3 of 34 films with an ending or moved ions that keep their phase. The largest gain was 0.09 J/m², or 8% of their mean surface energy.", "The records give the forms so found, but a film with no such start may have missed as much.", "With hydrogen on the faces, the levels depend on which of several nearly tied arrangements is lowest. In 33 of our first 94 watered films with several forms, those within 0.1 eV of each other differed by over 0.5 eV in the vacuum's step, and by up to 1.9 eV, or 30% of an ionisation energy.", "In PBEsol, Quantum ESPRESSO's energies for each area differ from VASP's by 1.1% on average, in 82 of our bare films.", "On average over the 306 of our bare Hf0.5Zr0.5O2 films that had both, one-shot HSE06 differs from self-consistent HSE06 by 0.2% in the energy for each area, +0.05 eV (+0.6%) in the ionisation energy and +0.13 eV (+2.4%) in the gap."], "doubts": ["Some of these results are doubtful; see the notes after them."], "thickness_at_the_crystal's_density_nm": 1.57, "r²SCAN+rVV10_phase": "Of the 84 bonds that its middle has as cut, it has broken 0, and it has made 0 new. As vectors they lie 0.04 Å from the crystal's. The coordination there is 6.8. So it keeps its phase.", "energies": {"about": "The film's energy over that of its crystal and the gases, for the area of its two faces, so it's their mean. The cell takes up 4 H2O, as free molecules at 0 K.", "surface_energy_J_per_m2": {"r²SCAN+rVV10": 0.57, "r²SCAN": 0.42, "PBEsol": 0.379, "LDA": 0.331, "one-shot HSE06": 0.395, "spread_as_percent_of_the_main_value": 42}, "the_compound's_usual_phase": "monoclinic (P2₁/c)", "the_film's_energy_over_that_phase's_crystal_and_the_gases_meV_per_cation": {"r²SCAN+rVV10": 172.0, "r²SCAN": 151.7, "PBEsol": 141.0, "LDA": 114.2, "one-shot HSE06": 158.9}, "its_own_crystal's_part_of_that_meV_per_cation": {"r²SCAN+rVV10": 21.6, "r²SCAN": 40.9, "PBEsol": 40.9, "LDA": 26.8, "one-shot HSE06": 54.8}, "coverage": "3.94 × (H2O taken up) per nm²", "energy_of_the_change_from_the_bare_film_eV": {"for": "each (H2O taken up)", "r²SCAN+rVV10": -2.408, "r²SCAN": -2.227, "PBEsol": -2.088, "LDA": -2.535, "one-shot HSE06": -2.003, "methods_agree_on_the_sign": "yes"}}, "r²SCAN+rVV10_stress": {"about": "The film's stress beyond its crystal's, as the mean of its two faces. It's positive where a face would shrink, and x is along the cell's first axis.", "surface_stress_N_per_m": {"xx": -0.65, "yy": -1.3, "xy": 0.15}}, "levels_eV": {"the_top's_vacuum_over_the_bottom's": {"r²SCAN+rVV10": -0.26, "r²SCAN": -0.26, "PBEsol": -0.23, "LDA": -0.24}, "about_the_edges": "Against the vacuum beside each face. The film's own edges are its last filled and first empty levels, wherever in the film they lie. The crystal's edges are those of the bulk, placed by the mean potential at the middle layers' cations, so they leave out surface states and confinement.", "the_film's_own_edges": {"r²SCAN+rVV10": {"top": {"ionisation_energy": 6.88, "electron_affinity": 2.59}, "bottom": {"ionisation_energy": 7.13, "electron_affinity": 2.85}, "gap": 4.29}, "one-shot HSE06": {"top": {"ionisation_energy": 7.63, "electron_affinity": 2.12}, "bottom": {"ionisation_energy": 7.89, "electron_affinity": 2.38}, "gap": 5.51}}, "the_crystal's_edges": {"r²SCAN+rVV10": {"top": {"ionisation_energy": 7.09, "electron_affinity": 2.61}, "bottom": {"ionisation_energy": 7.35, "electron_affinity": 2.87}, "gap": 4.48}, "one-shot HSE06": {"top": {"ionisation_energy": 7.85, "electron_affinity": 2.15}, "bottom": {"ionisation_energy": 8.11, "electron_affinity": 2.4}, "gap": 5.7}}, "change_in_the_crystal's_ionisation_energy_from_the_bare_film_as_the_faces'_mean": {"r²SCAN+rVV10": -1.44, "one-shot HSE06": -1.43, "methods_agree_on_the_sign": "yes"}}, "r²SCAN+rVV10_structure": {"about": "Coordinations are Hoppe's effective ones, with their weighted bond lengths. An anion's charge is Bader's, with its hydrogens'. A face's anions are those down to 1.2 Å under its outer layer of cations.", "space_group_within_0.05_A": "P1", "its_cut_leaves_two_like_faces": true, "the_crystal": {"coordination": 6.9, "bond_A": 2.141, "bader_charge_e": 2.67, "anions": ["8 O on 3 cations at 2.11 Å, -1.33 e", "8 O on 4 cations at 2.18 Å, -1.34 e"]}, "layers_of_cations_from_the_top": {"coordination": [6.2, 6.8, 6.8, 6.9, 6.9, 6.2], "bond_A": [2.113, 2.138, 2.141, 2.141, 2.137, 2.114], "bader_charge_e": [2.66, 2.67, 2.67, 2.67, 2.67, 2.66]}, "spacings_between_them_A": [2.579, 2.631, 2.615, 2.633, 2.568], "their_changes_from_the_crystal's_percent": [-1.5, 0.4, -0.2, 0.5, -2.0], "each_face's_anions_and_any_foreign_ones_inside": {"top": ["2 O on 2 cations at 1.99 Å, -1.28 e", "2 O on 3 cations at 2.11 Å, -1.34 e", "4 OH on 2 cations at 2.18 Å, -0.68 e"], "bottom": ["2 O on 2 cations at 1.98 Å, -1.27 e", "2 O on 3 cations at 2.11 Å, -1.33 e", "4 OH on 2 cations at 2.18 Å, -0.67 e"]}, "cell_A": [[5.063, 0.0, 0.0], [0.0, 10.023, 0.0], [0.0, 0.0, 30.6]], "fractional_positions": {"H": "0.3353 0.0856 0.7711; 0.1677 0.5857 0.7710; 0.6782 0.3896 0.7667; 0.8248 0.8895 0.7667; 0.3133 0.8808 0.2420; 0.8228 0.0987 0.2382; 0.3590 0.4598 0.2293; 0.8757 0.5193 0.2289", "O": "0.0385 0.5312 0.7564; 0.4644 0.0312 0.7563; 0.9635 0.9454 0.7547; 0.5396 0.4454 0.7547; 0.5382 0.7488 0.7452; 0.9650 0.2487 0.7452; 0.0765 0.7179 0.6927; 0.4265 0.2180 0.6927; 0.4835 0.4855 0.6739; 0.0193 0.9855 0.6739; 0.9894 0.4747 0.6723; 0.5135 0.9748 0.6723; 0.9064 0.2181 0.6546; 0.5967 0.7181 0.6546; 0.1289 0.7910 0.6082; 0.3741 0.2908 0.6081; 0.9906 0.5239 0.5908; 0.5119 0.0237 0.5908; 0.4876 0.5272 0.5859; 0.0153 0.0272 0.5858; 0.8727 0.2929 0.5667; 0.6304 0.7930 0.5666; 0.1296 0.7134 0.5234; 0.3743 0.2138 0.5231; 0.4979 0.4791 0.5043; 0.0043 0.9785 0.5041; 0.0014 0.4787 0.5012; 0.5011 0.9788 0.5010; 0.8778 0.2105 0.4809; 0.6266 0.7112 0.4805; 0.1317 0.7908 0.4372; 0.3726 0.2885 0.4366; 0.9924 0.5262 0.4197; 0.5100 0.0268 0.4192; 0.4891 0.5240 0.4153; 0.0143 0.0247 0.4143; 0.8799 0.2915 0.3963; 0.6250 0.7939 0.3950; 0.1010 0.7198 0.3501; 0.4240 0.2304 0.3458; 0.4814 0.4833 0.3345; 0.0118 0.9749 0.3325; 0.9866 0.4810 0.3324; 0.5100 0.9856 0.3314; 0.9392 0.2184 0.3119; 0.5812 0.7111 0.3083; 0.0574 0.7578 0.2596; 0.4838 0.2339 0.2576; 0.9750 0.4721 0.2510; 0.4506 0.9449 0.2502; 0.9583 0.0377 0.2481; 0.4742 0.5110 0.2481", "Hf": "0.2237 0.3750 0.7177; 0.2792 0.8750 0.7177; 0.2607 0.1160 0.6371; 0.2421 0.6160 0.6371; 0.2437 0.3873 0.5511; 0.2591 0.8872 0.5511; 0.2511 0.6169 0.4658; 0.2516 0.1161 0.4657; 0.2391 0.3851 0.3802; 0.2609 0.8857 0.3797; 0.2221 0.6095 0.2929; 0.2646 0.1062 0.2903", "Zr": "0.7348 0.6099 0.7132; 0.7681 0.1099 0.7132; 0.7391 0.3827 0.6252; 0.7637 0.8826 0.6251; 0.7527 0.1171 0.5393; 0.7502 0.6171 0.5393; 0.7447 0.3854 0.4539; 0.7578 0.8864 0.4536; 0.7429 0.6175 0.3681; 0.7617 0.1165 0.3668; 0.6964 0.3679 0.2904; 0.7769 0.8732 0.2855"}}, "notes_on_the_results": {"doubts": ["The bare film that its change counts from is only metastable, 0.06 J/m² over one that has left the phase, in r²SCAN+rVV10."]}, "run_times": ["a crystal's r²SCAN+rVV10 relaxation in VASP, with steps from PET-MAD, 2 runs (12 to 24 atoms): 255 to 776 s each on 16 vCPUs (AMD EPYC).", "a search of the faces with the learned potential PET-MAD, 14 runs (72 to 84 atoms): 245 to 1,171 s each on 16 vCPUs (AMD EPYC, Intel Xeon).", "a film's r²SCAN+rVV10 relaxation in VASP, with steps from PET-MAD, 7 runs (72 to 84 atoms): 676 to 2,471 s each on 16 vCPUs (AMD EPYC, Intel Xeon).", "relaxations with the learned potential PET-MAD, 7 runs (72 to 84 atoms): 31 to 106 s each on 8 vCPUs (AMD EPYC, Intel Xeon).", "a film's single points in VASP, in r²SCAN+rVV10, r²SCAN, PBEsol and the LDA, with Bader's charges by critic2, 2 runs (72 to 84 atoms): 1,396 to 2,060 s each on 16 vCPUs (AMD EPYC, Intel Xeon).", "a film's one-shot HSE06 single point in VASP, after one in r²SCAN+rVV10, 2 runs (72 to 84 atoms): 925 to 1,445 s each on 32 vCPUs (AMD EPYC).", "a crystal's single points in VASP, in r²SCAN+rVV10, r²SCAN, PBEsol and the LDA, with Bader's charges by critic2 (24 atoms): 326 s on 8 vCPUs (Intel Xeon).", "a crystal's one-shot HSE06 single point in VASP, after one in r²SCAN+rVV10, 2 runs (24 atoms): 231 to 281 s each on 16 vCPUs (Intel Xeon).", "a crystal's single points in VASP, in r²SCAN+rVV10, r²SCAN, PBEsol and the LDA, with Bader's charges by critic2, 2 runs (12 to 24 atoms): 322 to 505 s each on 16 vCPUs (AMD EPYC).", "a crystal's one-shot HSE06 single point in VASP, after one in r²SCAN+rVV10 (12 atoms): 210 s on 8 vCPUs (AMD EPYC).", "a molecule's r²SCAN+rVV10 relaxation in VASP, and its single points in the other functionals (3 atoms): 457 s on 16 vCPUs (AMD EPYC)."]}